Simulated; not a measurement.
{"formula": "BiSb", "space_group": "R3m", "property": "plasma frequency and Fermi velocity", "method": {"name": "r²SCAN+rVV10", "program": "The DFT code and BoltzTraP2 26.3.1", "known_error": "In our tests on 28 metals, its plasma frequencies missed the measured ones by 13% in the median and were mostly too high, most of all in the magnets Fe and FeSn, at 1.7 and 2.6 times the measured."}, "notes": ["BoltzTraP2 interpolated the bands from 13888 irreducible k-points. The sums over the Fermi surface are at 300 K, without spin–orbit coupling. The plasma frequency is Drude's, unscreened. All electrons are taken to have one mean free path λ, which isn't calculated. Correlations that make electrons heavier are left out."], "caution": "Some of these results are doubtful; see the notes after them.", "values": {"plasma_frequency_eV": 0.4, "rms_fermi_velocity_1e5_m_per_s": 3.56, "resistivity_times_mean_free_path_1e-16_ohm_m2": null, "lowest_plasma_frequency_eV": 0.37, "highest_plasma_frequency_eV": 0.46, "resistivity_times_mean_free_path_along_best_axis_1e-16_ohm_m2": 884, "resistivity_times_mean_free_path_along_worst_axis_1e-16_ohm_m2": null}, "structure": {"cell": {"a": 4.436, "c": 11.683}, "sites": [["Bi", "3a", 0, 0, 0], ["Sb", "3a", 0, 0, 0.4667]], "relaxed_in": "r²SCAN+rVV10", "starting_structure": "a calculated one from the Materials Project"}, "ground_state": {"method": "r²SCAN+rVV10", "program": "dft", "energy_above_hull_meV_per_atom": 0, "magnetic_order": "none"}, "notes_on_the_results": {"notes": ["The plasma frequency is 0.37 eV in the ab plane and 0.46 along c, with a root mean square of 0.40. On their own k-mesh, these sums have 0.016 states per eV and atom at the Fermi level.", "The resistivity times λ is 1500 × 10⁻¹⁶ Ω m² in the ab plane and 884 along c, with a harmonic mean of 1200. A product of over 999 isn't given as a value, since it is only rough, and the k-mesh's noise can make it far too low.", "In this method it has few carriers, whose number rests on a slight overlap of the bands, so these figures are only rough.", "The remaining notes are on the crystal's structure and ground state.", "The ground state's bands, in r²SCAN+rVV10, touch or overlap only slightly, and that functional can close a real gap."]}, "run_times": {"this_property": ["r²SCAN+rVV10 single point with band energies, 8 runs (2 atoms, 7×7×7 k-mesh): from 10 s (bands at 320 k-points) to 20 s (bands at 891 k-points) on 4 vCPUs (AMD EPYC), summing to 1.7 min.", "r²SCAN+rVV10 single point with band energies, 6 runs (2 atoms, 7×7×7 k-mesh): from 12 s (bands at 2,255 k-points) to 22 s (bands at 4,629 k-points) on 16 vCPUs (AMD EPYC), summing to 97 s.", "BoltzTraP2, band interpolation and Boltzmann transport, 4 runs (2 atoms): from 5 s (2 bands, 146 irreducible k-points) to 31 s (3 bands, 2,255 irreducible k-points) on 4 vCPUs (Intel Xeon), summing to 51 s.", "BoltzTraP2, band interpolation and Boltzmann transport, 2 runs (2 atoms, 3 bands): 2.6 min (6,644 irreducible k-points) and 14 min (13,888 irreducible k-points) on 32 vCPUs (Intel Xeon).", "Together these used 9.6 vCPU-hours."]}}